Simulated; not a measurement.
{"formula": "GdMg3", "space_group": "Fm-3m", "property": "magnetic ground state among collinear orders", "method": {"name": "r²SCAN", "program": "dft", "known_error": "On compounds whose moments are Gd's in our tests, it told rightly whether a magnet has a net moment or is an antiferromagnet in 74 of 88, and gave a net moment to 14 of the 68 antiferromagnets. Its competing phases and elements may have used one too. Put on one zero, their energies agreed within 0.13 meV per atom in nine of ten, but about one magnetic run in fifty ended in another state."}, "notes": ["The moments are spins alone, and a site's is that within a sphere whose radius is about 0.4 of its atom's shortest bond.", "A real form can lie above another if it is made at high pressure or temperature. DFT can also misrank two forms, as r²SCAN puts rutile above anatase, and hcp Co above bcc.", "r²SCAN can choose the wrong magnetic order in a metal."], "caution": "Some of these results are doubtful; see the notes after them.", "structure": {"cell": {"a": 7.333}, "sites": [["Gd", "4a", 0, 0, 0], ["Mg", "4b", 0.5, 0.5, 0.5], ["Mg", "8c", 0.25, 0.25, 0.25]], "relaxed_in": "r²SCAN", "starting_structure": "a measured one from the Crystallography Open Database"}, "values": {"magnetic_order": "antiferromagnetic", "kind_of_order_is_decided_in_this_method": true, "net_moment_μB_per_formula_unit": 0.0, "site_moments_μB": {"Gd": [7.43, -7.43]}, "list_of_orders": [{"order": "the ground state's order (spins opposed in half of the Gd–Gd pairs at 5.19 Å and all at 7.34 Å)", "energy_meV_per_magnetic_atom": -92}, {"order": "spins opposed in 2/3 of the Gd–Gd pairs at 5.19 Å and 1/3 at 7.34 Å", "energy_meV_per_magnetic_atom": -64}, {"order": "spins opposed in 2/3 of the Gd–Gd pairs at 5.19 Å and none at 7.34 Å", "energy_meV_per_magnetic_atom": -50}, {"order": "parallel spins", "energy_meV_per_magnetic_atom": 0}]}, "ground_state": {"method": "r²SCAN", "program": "dft", "energy_above_hull_meV_per_atom": 17}, "notes_on_the_results": {"notes": ["By their coarse meshes of k-points, the list's energies can be several meV off.", "The crystal lies 17 meV per atom above another structure of this formula, one built by analogy with a form of TmMg₃, in space group Pm-3m.", "Spins are opposed in half of the Gd–Gd pairs at 5.19 Å and in all at 7.33 Å. The spins form alternating (111) layers, 4.2 Å apart.", "This is the lowest state found from four collinear starts. The list's distances and energies, per Gd, are from rougher runs with fewer k-points, on the structure relaxed from parallel spins. With the two compared states relaxed and with the full k-points, this state lies 91 meV per Gd below parallel spins.", "In its magnetic order, a distortion strains the crystal by up to 0.3%, which is averaged out in the structure that is given."]}}